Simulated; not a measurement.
{"formula": "Ba2Au17", "space_group": "R-3m", "property": "plasma frequency and Fermi velocity", "method": {"name": "r²SCAN", "program": "The DFT code and BoltzTraP2 26.3.1", "known_error": "In our tests on 28 metals, its plasma frequencies missed the measured ones by 13% in the median and were mostly too high, most of all in the magnets Fe and FeSn, at 1.7 and 2.6 times the measured."}, "notes": ["BoltzTraP2 interpolated the bands from 1248 irreducible k-points. The sums over the Fermi surface are at 300 K, without spin–orbit coupling. The plasma frequency is Drude's, unscreened. All electrons are taken to have one mean free path λ, which isn't calculated. Correlations that make electrons heavier are left out."], "structure": {"cell": {"a": 9.767, "c": 14.08}, "sites": [["Ba", "6c", 0, 0, 0.3401], ["Au", "6c", 0, 0, 0.1], ["Au", "9d", 0.5, 0, 0.5], ["Au", "18f", 0.3032, 0, 0], ["Au", "18h", 0.166, 0.834, 0.4886]], "relaxed_in": "r²SCAN", "starting_structure": "a calculated one from the Alexandria database"}, "values": {"plasma_frequency_eV": 3.5, "rms_fermi_velocity_1e5_m_per_s": 7.22, "resistivity_times_mean_free_path_1e-16_ohm_m2": 31.1, "lowest_plasma_frequency_eV": 2.93, "highest_plasma_frequency_eV": 4.43, "resistivity_times_mean_free_path_along_best_axis_1e-16_ohm_m2": 21.3, "resistivity_times_mean_free_path_along_worst_axis_1e-16_ohm_m2": 40.5}, "ground_state": {"method": "r²SCAN", "program": "dft", "energy_above_hull_meV_per_atom": 0, "magnetic_order": "none"}, "notes_on_the_results": {"notes": ["The plasma frequency is 2.93 eV in the ab plane and 4.43 along c, with a root mean square of 3.50. On their own k-mesh, these sums have 0.18 states per eV and atom at the Fermi level.", "The resistivity times λ is 40.5 × 10⁻¹⁶ Ω m² in the ab plane and 21.3 along c, with a harmonic mean of 31.1."]}, "run_times": {"this_property": ["r²SCAN single point with band energies, 11 runs (19 atoms, 112 k-points): from 32 s (bands at 31 k-points) to 3.0 min (bands at 320 k-points) on 16 vCPUs, summing to 21 min.", "BoltzTraP2, band interpolation and Boltzmann transport, 5 runs (19 atoms): from 6 s (6 bands, 85 irreducible k-points) to 19 s (6 bands, 1,248 irreducible k-points) on 4 vCPUs, summing to 50 s.", "Together these used 5.6 vCPU-hours."]}}